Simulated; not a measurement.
{"formula": "PuCl2F2", "space_group": "Cmmm", "property": "orbital make-up of the electronic states", "method": {"name": "r²SCAN+rVV10, with Löwdin's projections of the states", "program": "our DFT code", "known_error": "In our tests on 61 crystals, our DFT code and VASP agreed within 0.05 eV on a centre and 1 point on a share nine times in ten, but another choice of orbitals often changes a share by 10 to 60% of itself, and typically moves a centre by 0.1 eV, or by 0.3 for an early metal's d and 0.7 for a metal's p."}, "notes": ["Our DFT code projects the states on free atoms' orbitals, made orthogonal by Löwdin's method, and our own script averages over energy, so counts and shares are approximate.", "A shell's centre is the mean energy of the middle 80% of its filled states, over all its element's atoms, and its marks are the means around their 10% and 90% points. Its count includes its share of the bonds, so a formally empty shell has one too.", "What a shell has below the lowest energy that is counted, as in the 2s bands of N, O and F, is left out, so its count can be short.", "Energies are from the valence-band top, and states are counted down to −12 eV. A shell may have gaps between its marks, so its centre is a mean and needn't be a level. Weight in a distant band can pull a mark far out, and the centre too.", "In reality the 5f states of Pu are much changed by spin–orbit coupling and by correlation, which are left out, so their figures are only a rough guide.", "The shares of the highest filled and the lowest empty state are means over any states that are degenerate with them. Those within 0.3 eV can differ, since a flatter band nearby can outweigh that state.", "The rest of the states lies in shells that aren't named, such as most elements' outer s, or in no orbital, as between the atoms. Most metals' empty p shells aren't projected on, so their neighbours' counts and shares take in part of that weight.", "The d shell of Pu is wide enough to take in part of the neighbours' states, so its weight in the filled states can be too high.", "The remaining notes are on the crystal's structure and ground state.", "A partly filled 5f shell has several states in r²SCAN, and a calculation can end in one that is up to 0.1 eV per atom above the lowest, with another gap and another ranking of the magnetic orders.", "r²SCAN puts the filled 5f levels of plutonium too high and the empty ones too low, so the real gap may be much wider than r²SCAN's, as it was by 1.5 to 2 eV in our tests of three dioxides.", "With spin–orbit coupling a gap in r²SCAN+rVV10 is usually too narrow, so it needn't be nearer the real one than the gap without.", "r²SCAN+rVV10 can choose the wrong magnetic order, or give one to a crystal that really has none."], "caution": "The crystal's structure or ground state is in some doubt; see the notes after the results.", "structure": {"cell": {"a": 6.686, "b": 7.609, "c": 4.234}, "sites": [["Pu", "2a", 0, 0, 0], ["Cl", "4h", 0.2481, 0, 0.5], ["F", "4i", 0, 0.267, 0]], "relaxed_in": "r²SCAN+rVV10", "starting_structure": "a calculated one from the Alexandria database"}, "values": {"filled_shells": {"Pu 6d": {"electrons_per_atom": 1.3, "centre_eV": -3.5, "lower_mark_eV": -4.5, "upper_mark_eV": -1.8}, "Pu 5f": {"electrons_per_atom": 4.9, "centre_eV": -0.94, "lower_mark_eV": -3.5, "upper_mark_eV": -0.1}, "Cl 3p": {"electrons_per_atom": 5.2, "centre_eV": -2.09, "lower_mark_eV": -3.4, "upper_mark_eV": -1.2}, "F 2p": {"electrons_per_atom": 5.3, "centre_eV": -3.85, "lower_mark_eV": -4.8, "upper_mark_eV": -2.6}}, "shares_within_0.3_eV_of_the_valence_band_top_percent": {"Pu 5f": 81, "Cl 3p": 12, "F 2p": 5, "the rest": 2}, "shares_within_0.3_eV_of_the_conduction_band_bottom_percent": {"Pu 5f": 85, "F 2p": 6, "Cl 3p": 6, "Pu 6d": 1, "the rest": 2}, "shares_of_the_highest_filled_state_percent": {"Pu 5f": 81, "Cl 3p": 10, "F 2p": 6, "the rest": 2}, "shares_of_the_lowest_empty_state_percent": {"Pu 5f": 87, "F 2p": 9, "Cl 3p": 2, "the rest": 2}, "other_spins_edge_below_the_valence_band_top_eV": 1.03, "other_spins_edge_above_the_conduction_band_bottom_eV": 1.16, "top_and_bottom_have_opposite_spins": false}, "ground_state": {"method": "r²SCAN+rVV10", "program": "our DFT code", "energy_above_hull_meV_per_atom": 150, "magnetic_order": "ferromagnetic", "kind_of_order_is_decided_in_this_method": false}, "notes_on_the_results": {"notes": ["The remaining notes are on the crystal's structure and ground state.", "The crystal's relaxation began in space group C2/m with 5 atoms in the primitive cell, and ended within 0.03 Å of the higher symmetry of space group Cmmm.", "The ground state's moments on plutonium are the spins alone, without the orbital moments that spin–orbit coupling brings. The real moments on plutonium, and their order, may be quite different, or they may vanish.", "The magnetic order is undecided, since the lowest states are too close to rank with confidence.", "The gap depends on the order: in r²SCAN+rVV10 and on the same k-points, another state, with opposed spins and no net moment, has a gap that is 0.06 eV wider."]}, "run_times": {"this_property": ["Our DFT code, r²SCAN+rVV10 single point with density of states (5 atoms, 150 k-points, 1,573-point k-mesh for the density of states, spin-polarised): 14 s on 16 vCPUs (Intel Xeon)."]}}